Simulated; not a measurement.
{"formula": "KVOCl4", "space_group": "C2", "property": "refractive index and optical absorption", "method": {"name": "r²SCAN+rVV10 by independent particles, moved to HSE06's gap, without excitons, local fields, phonons or spin–orbit coupling", "program": "dft", "known_error": "In our tests on 54 crystals with direct gaps over 1.2 eV, it missed the refractive index measured below the gap by 3% on average, while Abbe numbers were about a quarter too high, and absorption near the edge was often only half the measured."}, "notes": ["The onsets share the error of HSE06's gap. In our tests on 25 oxides of early transition metals to which it gave 2 to 4 eV, HSE06 missed the measured gap, mostly an edge of absorption, by 0.4 eV on average, and was usually too wide.", "Coordinates of k are in the reciprocal axes of the conventional cell.", "The remaining notes are on the crystal's structure and ground state.", "The gap of a halide in r²SCAN+rVV10 is typically 25 to 35% too narrow, by our tests."], "caution": "The crystal's structure or ground state is in some doubt; see the notes after the results.", "values": {"refractive_index_at_long_wavelengths": 2.03, "electronic_permittivity": 4.11, "refractive_index_at_589_nm": 2.2, "refractive_index_at_589_nm_by_polarisation": {"along b": 1.96, "perpendicular to the ab plane": 2.24, "along a": 2.37}, "birefringence_at_long_wavelengths": 0.215, "birefringence_at_589_nm": 0.411, "abbe_number": null, "onset_of_direct_absorption_at_1_per_μm_eV": 2.58, "onset_above_band_gap_eV": 0.02, "onset_of_direct_absorption_at_10_per_μm_eV": 2.83, "direct_absorption_at_589_nm_per_μm": 0, "efficiency_of_an_ideal_solar_cell_0.5_μm_thick_by_direct_absorption_percent": 10.9}, "structure": {"cell": {"a": 11.63, "b": 4.142, "c": 6.897, "beta": 108.37}, "sites": [["K", "2a", 0, 0, 0], ["V", "2b", 0, 0.4063, 0.5], ["O", "2b", 0, 0.026, 0.5], ["Cl", "4c", 0.1393, 0.5072, 0.3409], ["Cl", "4c", 0.147, 0.5054, 0.8042]], "relaxed_in": "r²SCAN+rVV10", "starting_structure": "a calculated one from the Alexandria database"}, "ground_state": {"method": "r²SCAN+rVV10", "program": "dft", "energy_above_hull_meV_per_atom": 0, "magnetic_order": "none"}, "notes_on_the_results": {"notes": ["Every transition is moved up by 1.05 eV, which makes the least direct gap 2.57 eV, as in HSE06. That is also its band gap, to within 0.02 eV.", "The transition across r²SCAN+rVV10's least direct gap, at a point near k = (0.78, 0, 0), is weak: its Kane energy 2|p|²/m is 0.01 eV, as a mean over polarisations. No transition at that point up to 3.0 eV higher has a mean Kane energy of 1 eV.", "Some polarisation reaches 1 per μm at 2.57 eV, and at 3.01 eV all of them do, a spread of 0.44 eV. The first polarisation lies at 5° from a and the last along b, 90° apart.", "Up to 10 eV, the mean ε₂, smoothed by 0.1 eV, has peaks of 3.9 at 3.1 eV, 4.4 at 4.9 eV, 4.5 at 6.9 eV and 1.0 at 8.9 eV.", "The mean index rises by 0.2981 from 656 to 486 nm, for an Abbe number of 4.0, which doesn't count, since the crystal absorbs at or near those wavelengths.", "Sunlight (AM1.5G) offers 5.5 mA/cm² above the band gap of 2.56 eV, of which a film 500 nm thick on a mirror, with no reflection at its front, absorbs 5.2. With only the radiative loss of a perfect absorber with that gap, a film's efficiency would be 10.9%.", "The remaining notes are on the crystal's structure and ground state.", "The crystal's strongest bonds, judged by their lengths, formed layers before its relaxation, and now form a three-dimensional network."]}, "run_times": {"this_property": ["HSE06 single point with band energies (7 atoms, 108 k-points, bands at 8 k-points): 27 s on 16 vCPUs (Intel Xeon).", "r²SCAN+rVV10 single point with independent-particle optics (7 atoms, 108 k-points, 64 bands, k·p interpolation between the k-points): 57 s on 4 vCPUs (Intel Xeon).", "r²SCAN+rVV10 single point with independent-particle optics (7 atoms, 108 k-points, 1 k-point for the optics, 18 empty bands): 42 s on 4 vCPUs (Intel Xeon).", "Together these used 14 vCPU-minutes."]}}